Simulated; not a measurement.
{"formula": "Ba9In3N2", "space_group": "P-3m1", "property": "magnetic moments under pressure", "method": {"name": "r²SCAN, from cells of slightly less and more volume with the shape and atoms relaxed, at 0 K", "program": "dft", "known_error": "In our tests of r²SCAN on three strongly magnetic metals, the net moment's fall with pressure was within 12% of the measured one in two of them, but three times too small in YFe₂, and in 29 crystals whose d ln m/d ln V was 1 or more, another meta-GGA found no magnetic order in half, and typically differed by a factor of two in the rest."}, "notes": ["The remaining notes are on the crystal's structure and ground state.", "r²SCAN can give a metal moments that are too large, or that the real one lacks, and can choose the wrong order."], "caution": "The crystal's structure or ground state is in some doubt; see the notes after the results.", "values": {"log_moment_slope_with_log_volume": 1.27, "hydrostatic_bulk_modulus_GPa": 21.2}, "structure": {"cell": {"a": 7.958, "c": 9.832}, "sites": [["Ba", "3e", 0.5, 0, 0], ["Ba", "6i", 0.1751, 0.8249, 0.3193], ["In", "1a", 0, 0, 0], ["In", "2d", "1/3", "2/3", 0.6659], ["N", "2d", "1/3", "2/3", 0.1798]], "relaxed_in": "r²SCAN", "starting_structure": "a guess, made by putting other elements into another crystal's structure, and relaxing or resizing it with learned potentials"}, "ground_state": {"method": "r²SCAN", "program": "dft", "energy_above_hull_meV_per_atom": 0, "magnetic_order": "ferromagnetic", "kind_of_order_is_decided_in_this_method": false}, "notes_on_the_results": {"notes": ["With 2% less and more volume (steps of 0.02 in ln V), and the shape and atoms relaxed, in the same magnetic order, the pressure changes by +0.44 and −0.41 GPa, which is a bulk modulus of 21.2 GPa. Each 1% of volume changes a by 0.34% and c by 0.32%.", "The integral of the spin density's size, which is 0.26 μB per atom, changes by −2.80% when squeezed and by +2.28% when stretched, so d ln m/d ln V is 1.27. The net moment changes by −0.045 and +0.034 μB per formula unit.", "The remaining notes are on the crystal's structure and ground state.", "The magnetic order is undecided, since the lowest states are too close to rank with confidence."]}, "run_times": {"this_property": ["r²SCAN relaxation in a fixed cell, 5 runs (14 atoms, 240 k-points, spin-polarised): from 31 s (1 step) to 72 s (4 steps) on 16 vCPUs (AMD EPYC), summing to 4.2 min."]}}